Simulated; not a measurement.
{"formula": "PbBe2(BO3)2", "space_group": "P-1", "property": "refractive index and optical absorption", "method": {"name": "r²SCAN with spin–orbit coupling, by independent particles, with the shift that would give HSE06's gap without the coupling, and without excitons, local fields or phonons", "program": "dft", "known_error": "In our tests it missed 15 measured gaps of compounds of Tl, Pb or Bi by 0.4 eV on average, mostly too low, and eight refractive indices were 4% too high."}, "notes": ["Each transition is smeared by 0.1 eV, which limits how well an onset is placed.", "The remaining notes are on the crystal's structure and ground state.", "The gap in r²SCAN is typically 20 to 30% too narrow, by our tests.", "With spin–orbit coupling a gap in r²SCAN is usually too narrow, so it needn't be nearer the real one than the gap without."], "structure": {"cell": {"a": 4.701, "b": 4.698, "c": 6.214, "alpha": 83.79, "beta": 73.39, "gamma": 61.58}, "sites": [["Pb", "1a", 0, 0, 0], ["Be", "2i", 0.4199, 0.3526, 0.6406], ["B", "2i", 0.2582, 0.2869, 0.2933], ["O", "2i", 0.0265, 0.4695, 0.7501], ["O", "2i", 0.3486, 0.9702, 0.2585], ["O", "2i", 0.4853, 0.3523, 0.3561]], "relaxed_in": "r²SCAN", "starting_structure": "a calculated one from the Alexandria database"}, "values": {"refractive_index_at_long_wavelengths": 1.84, "electronic_permittivity": 3.4, "refractive_index_at_589_nm": 1.88, "refractive_index_at_589_nm_by_polarisation": {"at 46° from c": 1.85, "at 52° from b": 1.88, "at 39° from a": 1.9}, "birefringence_at_long_wavelengths": 0.053, "birefringence_at_589_nm": 0.056, "abbe_number": 34, "onset_of_direct_absorption_at_1_per_μm_eV": 4.89, "onset_above_band_gap_eV": 0.37, "onset_of_direct_absorption_at_10_per_μm_eV": 4.95, "direct_absorption_at_589_nm_per_μm": 0, "efficiency_of_an_ideal_solar_cell_0.5_μm_thick_by_direct_absorption_percent": 0.0}, "ground_state": {"method": "r²SCAN", "program": "dft", "energy_above_hull_meV_per_atom": 61, "magnetic_order": "none"}, "notes_on_the_results": {"notes": ["Every transition is moved up by 0.92 eV, which without the coupling would make the least direct gap 5.25 eV, as in HSE06. The coupling narrows r²SCAN's least direct gap by 0.36 eV, to 3.97 eV, which the shift makes 4.89 eV. It narrows r²SCAN's band gap by 0.37 eV, and the same change turns the 4.89 eV in HSE06 into 4.52 eV.", "All polarisations reach 1 per μm together, at 4.89 eV.", "Up to 12 eV, the mean ε₂, smoothed by 0.1 eV, has peaks of 1.8 at 5.5 eV, 3.8 at 7.1 eV, 3.3 at 8.1 eV and 3.6 at 9.2 eV.", "Without the coupling, by the same functional and shift, absorption would reach 1 per μm at 5.25 eV, which is 0.36 eV above its band gap of 4.89 eV; the spread between polarisations would be 0.26 eV; the index at 589 nm would be 1.85; the Abbe number would be 40.0; a film's efficiency would be 0.0%."]}, "run_times": {"this_property": ["r²SCAN single point (11 atoms, 90 k-points): 12 s on 4 vCPUs (Intel Xeon).", "HSE06 single point with band energies (11 atoms, 48 k-points, bands at 5 k-points): 12 s on 16 vCPUs (Intel Xeon).", "r²SCAN+SOC single point with band energies (11 atoms, 90 k-points, with a search for the band edges over many further k-points): 13 s on 16 vCPUs (Intel Xeon).", "r²SCAN+SOC single point with independent-particle optics (11 atoms, 120 k-points, 3,240-point k-mesh for the optics, 118 bands): 4.2 min on 16 vCPUs (AMD EPYC).", "r²SCAN single point with independent-particle optics (11 atoms, 120 k-points, 3,240-point k-mesh for the optics, 59 bands): 64 s on 16 vCPUs (Intel Xeon).", "r²SCAN single point with independent-particle optics (11 atoms, 144 k-points, 72-point k-mesh for the optics, 59 bands, k·p interpolation between the k-points): 46 s on 4 vCPUs (Intel Xeon).", "Together these used 94 vCPU-minutes."]}}